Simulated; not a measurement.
{"formula": "Zr6CoSb2", "space_group": "P-62m", "property": "electric field gradients and quadrupole couplings", "method": {"name": "r²SCAN", "program": "dft", "known_error": "In our tests on 74 crystals, 83 quadrupole couplings of various elements lay typically 10% from the measured ones, and within 25% four times in five, though small ones can be far off."}, "notes": ["The gradients are for atoms at rest. Vzz is the tensor's principal value of largest size. A coupling is the size of eQVzz/h, for the isotope's tabulated quadrupole moment Q (Stone, IAEA, INDC(NDS)-0833, 2021). A site's number counts its element's sites in the structure's order.", "Spin–orbit coupling is left out, which can move the gradients at and beside Sb. In our tests it moved some heavy elements' by next to nothing, and Bi's in Bi₂Se₃ by over half."], "caution": "Some of these results are doubtful; see the notes after them.", "structure": {"cell": {"a": 7.805, "c": 3.623}, "sites": [["Zr", "3f", 0.4025, 0, 0], ["Zr", "3g", 0.7609, 0, 0.5], ["Co", "1a", 0, 0, 0], ["Sb", "2d", "1/3", "2/3", 0.5]], "relaxed_in": "r²SCAN", "starting_structure": "a calculated one from the Materials Project"}, "values": {"sites": {"Zr1": {"Vzz_1e21_V_per_m2": 5.61, "asymmetry": 0.4, "isotope": "91Zr", "quadrupole_coupling_size_MHz": 23.9, "highest_NQR_line_MHz": 6.96}, "Zr2": {"Vzz_1e21_V_per_m2": -4.38, "asymmetry": 0.2, "isotope": "91Zr", "quadrupole_coupling_size_MHz": 18.6, "highest_NQR_line_MHz": 5.55}, "Co": {"Vzz_1e21_V_per_m2": 8.77, "asymmetry": 0.0, "isotope": "59Co", "quadrupole_coupling_size_MHz": 89.1, "highest_NQR_line_MHz": 19.1}, "Sb": {"Vzz_1e21_V_per_m2": 0.57, "asymmetry": 0.0, "Vzz_axis": "along c", "isotope": "121Sb", "quadrupole_coupling_size_MHz": 7.47, "highest_NQR_line_MHz": 2.24}}}, "ground_state": {"method": "r²SCAN", "program": "dft", "energy_above_hull_meV_per_atom": 0, "magnetic_order": "none"}, "notes_on_the_results": {"notes": ["By Löwdin's projections, Sb's p orbital along the axis of Vzz holds 1.23 electrons, and the two across it 1.26 each on average. These counts move charge from anions to cations, so they compare only between sites with like neighbours, and to about 0.03 electron. In our tests an imbalance of under 0.2 electron followed the gradient poorly.", "At Zr1, Zr2 and Co, a coarser mesh of k-points may change the gradient by up to a quarter, or by 0.04 × 10²¹ V/m² where it is small."]}, "run_times": {"this_property": ["r²SCAN single point with electric field gradients (9 atoms, 2,783 k-points): 28 s on 16 vCPUs (AMD EPYC).", "r²SCAN single point with electric field gradients (9 atoms, 1,152 k-points): 48 s on 4 vCPUs (AMD EPYC).", "r²SCAN single point (9 atoms, 686 k-points): 41 s on 4 vCPUs (AMD EPYC).", "Together these used 13 vCPU-minutes."]}}